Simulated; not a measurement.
{"series": "Cu through sheets with no defect", "what_changes": "the sheet", "about": "These values are gathered from the members' own records, and the series may have further members that aren't given here. A pair of members is compared in the methods that have both. The methods disagree on it if two put it in opposite orders, each by more than any stated margin, and it's otherwise too close to tell if one is within that margin. Signs are counted likewise. A percentage is null where the mean size is within the margin. Agreement between methods doesn't show that they're right.", "quantities": [{"quantity": "the barrier for one neutral atom to pass through, from where it lands on the upper face (0 where it falls into the opening; a low one can hide a deep trap, as it leaves out the energy to get away), in eV", "methods_and_checks": ["Plane-wave PAW DFT in our DFT code, on a neutral, free-standing sheet. r²SCAN+rVV10 (in TaS₂ and NbS₂, rev-vdW-DF2) relaxed the minima and paths, which the learned potential PET-MAD-S 1.6 proposed, and the other functionals are single points at its structures. The barriers are unchecked, as we found no measured one for a metal's passage through a known opening. Against related measurements, mostly on supported sheets or bulk crystals, r²SCAN+rVV10 missed two of our marks. Taking a top under the free atom's energy plus 0.3 eV as passable, it gave 4 of 5 reported outcomes (3 of them inferred with DFT's help), but not the only one that was blocked, Au at bilayer silica. For K on graphene it gave a binding 46% (0.46 eV) stronger, and a height just over 7% lower, than those on graphite, against marks of 25% and 7%. It met our marks on 6 bond lengths in graphene's holes (1.2% off on average; 4 are EXAFS fits of N-doped carbon powders) and on adatoms' sites and magnetism (5 of 6 right, but not Co's site). The search can miss a lower path or minimum. A second one, with other random starts and twice the effort, moved 5 of 58 random cases' barriers by over 0.1 eV: one down by 0.4 eV (53%), and four up by 8 to 14%. Another learned potential led DFT to a barrier over 0.1 eV lower in 2 of 27 (by 4 to 5%), and to such a deeper minimum in 1 of 28 (by 7% of its binding). Cells about twice as large moved 10 barriers by 0.05 eV on average (1.5% of their mean, but 45% of the smallest), and their binding energies by up to 7%, though the cases that depend most on the k-mesh weren't among them. In 4 cases VASP, on the same structures, differed by up to 0.02 eV in the barrier (at most 8%) and up to 0.13 eV in the binding energy (29% of that one)."], "members": [{"member": "graphene", "r²SCAN+rVV10": 8.56, "HSE06+rVV10": 9.47, "rev-vdW-DF2": 8.3, "RPBE": 8.11}, {"member": "hexagonal bilayer SiO₂", "note": "A trap lies on the path, out of which the atom has to climb about 0.4 eV in r²SCAN+rVV10, more than the barrier from above.", "r²SCAN+rVV10": 0.13, "HSE06+rVV10": 0.26, "rev-vdW-DF2": 0.23, "RPBE": 0.51}, {"member": "monolayer 1H-MoSe₂", "r²SCAN+rVV10": 2.04, "HSE06+rVV10": 2.07, "rev-vdW-DF2": 2.17, "RPBE": 2.45}, {"member": "monolayer 1H-MoS₂", "r²SCAN+rVV10": 4.06, "HSE06+rVV10": 4.09, "rev-vdW-DF2": 4.16, "RPBE": 4.48}, {"member": "monolayer 1H-MoTe₂", "note": "A trap lies on the path, out of which the atom has to climb about 1.0 eV in r²SCAN+rVV10, more than the barrier from above.", "r²SCAN+rVV10": 0.59, "HSE06+rVV10": 0.51, "rev-vdW-DF2": 0.66, "RPBE": 0.7}, {"member": "monolayer 1H-NbS₂", "rev-vdW-DF2": 2.95, "r²SCAN+rVV10": 3.12, "RPBE": 3.03}, {"member": "monolayer 1H-TaS₂", "rev-vdW-DF2": 3.14, "r²SCAN+rVV10": 3.29, "RPBE": 3.27}, {"member": "monolayer 1H-WSe₂", "r²SCAN+rVV10": 2.17, "HSE06+rVV10": 2.36, "rev-vdW-DF2": 2.35, "RPBE": 2.67}, {"member": "monolayer 1H-WS₂", "r²SCAN+rVV10": 4.47, "HSE06+rVV10": 4.62, "rev-vdW-DF2": 4.66, "RPBE": 5.04}, {"member": "monolayer 1T-HfSe₂", "note": "The finer k-mesh moved r²SCAN+rVV10's barrier from 1.75 to 2.15 eV, so it probably depends on the cell's size too. On that mesh the guest leaves a band partly filled, which at this coverage costs an energy that a lone atom wouldn't pay.", "r²SCAN+rVV10": 2.15, "HSE06+rVV10": 2.19, "rev-vdW-DF2": 1.8, "RPBE": 1.9}, {"member": "monolayer 1T-HfS₂", "note": "The finer k-mesh moved r²SCAN+rVV10's barrier from 2.46 to 2.74 eV, so it probably depends on the cell's size too. On that mesh the guest leaves a band partly filled, which at this coverage costs an energy that a lone atom wouldn't pay.", "r²SCAN+rVV10": 2.74, "HSE06+rVV10": 2.79, "rev-vdW-DF2": 2.46, "RPBE": 2.6}, {"member": "monolayer 1T-PtSe₂", "r²SCAN+rVV10": 1.2, "HSE06+rVV10": 1.53, "rev-vdW-DF2": 1.26, "RPBE": 1.38}, {"member": "monolayer 1T-PtS₂", "r²SCAN+rVV10": 2.19, "HSE06+rVV10": 2.51, "rev-vdW-DF2": 2.26, "RPBE": 2.39}, {"member": "monolayer 1T-SnS₂", "r²SCAN+rVV10": 2.13, "HSE06+rVV10": 2.1, "rev-vdW-DF2": 2.07, "RPBE": 2.16}, {"member": "monolayer 1T-TiS₂", "r²SCAN+rVV10": 2.1, "HSE06+rVV10": 1.85, "rev-vdW-DF2": 1.99, "RPBE": 2.01}, {"member": "monolayer 1T-ZrS₂", "note": "The finer k-mesh moved r²SCAN+rVV10's barrier from 2.32 to 2.60 eV, so it probably depends on the cell's size too. On that mesh the guest leaves a band partly filled, which at this coverage costs an energy that a lone atom wouldn't pay.", "r²SCAN+rVV10": 2.6, "HSE06+rVV10": 2.57, "rev-vdW-DF2": 2.32, "RPBE": 2.38}, {"member": "monolayer GaS", "note": "The finer k-mesh moved r²SCAN+rVV10's barrier from 0.48 to 0.40 eV, so it probably depends on the cell's size too.", "r²SCAN+rVV10": 0.4, "HSE06+rVV10": 0.53, "rev-vdW-DF2": 0.53, "RPBE": 0.65}, {"member": "monolayer GaSe", "note": "A trap lies on the path, out of which the atom has to climb about 0.7 eV in r²SCAN+rVV10, more than the barrier from above.", "r²SCAN+rVV10": 0.27, "HSE06+rVV10": 0.46, "rev-vdW-DF2": 0.39, "RPBE": 0.55}, {"member": "monolayer InSe", "note": "A trap lies on the path, out of which the atom has to climb about 0.7 eV in r²SCAN+rVV10, more than the barrier from above. The finer k-mesh moved r²SCAN+rVV10's barrier from 0.35 to 0.11 eV, so it probably depends on the cell's size too. On that mesh the guest leaves a band partly filled, which at this coverage costs an energy that a lone atom wouldn't pay.", "r²SCAN+rVV10": 0.11, "HSE06+rVV10": 0.14, "rev-vdW-DF2": 0.29, "RPBE": 0.3}, {"member": "monolayer h-BN", "r²SCAN+rVV10": 6.47, "HSE06+rVV10": 6.96, "rev-vdW-DF2": 6.51, "RPBE": 6.3}], "agreement": {"margin": 0.1, "all methods": {"on_each_member's_sign": {"agree": 20, "disagree": 0}, "on_each_pair's_order": {"agree": 166, "disagree": 4, "too_close_to_tell": 20}}, "rev-vdW-DF2 against r²SCAN+rVV10": {"on_each_member's_sign": {"agree": 20, "disagree": 0}, "on_each_pair's_order": {"agree": 172, "disagree": 1, "too_close_to_tell": 17}, "mean_difference": -0.0145, "mean_absolute_difference_as_percent_of_the_mean_size": 6.0, "mean_absolute_difference_in_changes_between_members_as_percent_of_their_mean_size": 8.8}, "RPBE against r²SCAN+rVV10": {"on_each_member's_sign": {"agree": 20, "disagree": 0}, "on_each_pair's_order": {"agree": 168, "disagree": 2, "too_close_to_tell": 20}, "mean_difference": 0.104, "mean_absolute_difference_as_percent_of_the_mean_size": 9.7, "mean_absolute_difference_in_changes_between_members_as_percent_of_their_mean_size": 14.4}, "HSE06+rVV10 against r²SCAN+rVV10": {"on_each_member's_sign": {"agree": 18, "disagree": 0}, "on_each_pair's_order": {"agree": 136, "disagree": 0, "too_close_to_tell": 17}, "mean_difference": 0.146, "mean_absolute_difference_as_percent_of_the_mean_size": 7.7, "mean_absolute_difference_in_changes_between_members_as_percent_of_their_mean_size": 11.1}}}, {"quantity": "the atom's binding energy in the deepest minimum that was found at the opening with the sheet's atoms in their places, from the free atom (positive where it binds), in eV", "methods_and_checks": ["Plane-wave PAW DFT in our DFT code, on a neutral, free-standing sheet. r²SCAN+rVV10 (in TaS₂ and NbS₂, rev-vdW-DF2) relaxed the minima and paths, which the learned potential PET-MAD-S 1.6 proposed, and the other functionals are single points at its structures. The barriers are unchecked, as we found no measured one for a metal's passage through a known opening. Against related measurements, mostly on supported sheets or bulk crystals, r²SCAN+rVV10 missed two of our marks. Taking a top under the free atom's energy plus 0.3 eV as passable, it gave 4 of 5 reported outcomes (3 of them inferred with DFT's help), but not the only one that was blocked, Au at bilayer silica. For K on graphene it gave a binding 46% (0.46 eV) stronger, and a height just over 7% lower, than those on graphite, against marks of 25% and 7%. It met our marks on 6 bond lengths in graphene's holes (1.2% off on average; 4 are EXAFS fits of N-doped carbon powders) and on adatoms' sites and magnetism (5 of 6 right, but not Co's site). The search can miss a lower path or minimum. A second one, with other random starts and twice the effort, moved 5 of 58 random cases' barriers by over 0.1 eV: one down by 0.4 eV (53%), and four up by 8 to 14%. Another learned potential led DFT to a barrier over 0.1 eV lower in 2 of 27 (by 4 to 5%), and to such a deeper minimum in 1 of 28 (by 7% of its binding). Cells about twice as large moved 10 barriers by 0.05 eV on average (1.5% of their mean, but 45% of the smallest), and their binding energies by up to 7%, though the cases that depend most on the k-mesh weren't among them. In 4 cases VASP, on the same structures, differed by up to 0.02 eV in the barrier (at most 8%) and up to 0.13 eV in the binding energy (29% of that one)."], "members": [{"member": "graphene", "r²SCAN+rVV10": 0.63, "HSE06+rVV10": 0.25, "rev-vdW-DF2": 0.38, "RPBE": -0.1}, {"member": "hexagonal bilayer SiO₂", "r²SCAN+rVV10": 0.51, "HSE06+rVV10": 0.21, "rev-vdW-DF2": 0.2, "RPBE": -0.58}, {"member": "monolayer 1H-MoSe₂", "r²SCAN+rVV10": 1.62, "HSE06+rVV10": 1.26, "rev-vdW-DF2": 1.22, "RPBE": 0.68}, {"member": "monolayer 1H-MoS₂", "r²SCAN+rVV10": 1.78, "HSE06+rVV10": 1.37, "rev-vdW-DF2": 1.36, "RPBE": 0.78}, {"member": "monolayer 1H-MoTe₂", "r²SCAN+rVV10": 2.14, "HSE06+rVV10": 1.68, "rev-vdW-DF2": 1.58, "RPBE": 0.84}, {"member": "monolayer 1H-NbS₂", "rev-vdW-DF2": 3.3, "r²SCAN+rVV10": 3.45, "RPBE": 2.67}, {"member": "monolayer 1H-TaS₂", "rev-vdW-DF2": 3.06, "r²SCAN+rVV10": 3.24, "RPBE": 2.45}, {"member": "monolayer 1H-WSe₂", "r²SCAN+rVV10": 1.32, "HSE06+rVV10": 0.92, "rev-vdW-DF2": 0.99, "RPBE": 0.45}, {"member": "monolayer 1H-WS₂", "r²SCAN+rVV10": 1.45, "HSE06+rVV10": 0.96, "rev-vdW-DF2": 1.11, "RPBE": 0.54}, {"member": "monolayer 1T-HfSe₂", "note": "The finer k-mesh moved r²SCAN+rVV10's barrier from 1.75 to 2.15 eV, so it probably depends on the cell's size too. On that mesh the guest leaves a band partly filled, which at this coverage costs an energy that a lone atom wouldn't pay.", "r²SCAN+rVV10": 2.87, "HSE06+rVV10": 2.43, "rev-vdW-DF2": 2.54, "RPBE": 1.99}, {"member": "monolayer 1T-HfS₂", "note": "The finer k-mesh moved r²SCAN+rVV10's barrier from 2.46 to 2.74 eV, so it probably depends on the cell's size too. On that mesh the guest leaves a band partly filled, which at this coverage costs an energy that a lone atom wouldn't pay.", "r²SCAN+rVV10": 2.89, "HSE06+rVV10": 2.4, "rev-vdW-DF2": 2.53, "RPBE": 1.96}, {"member": "monolayer 1T-PtSe₂", "r²SCAN+rVV10": 2.19, "HSE06+rVV10": 1.75, "rev-vdW-DF2": 1.76, "RPBE": 1.23}, {"member": "monolayer 1T-PtS₂", "r²SCAN+rVV10": 2.25, "HSE06+rVV10": 1.75, "rev-vdW-DF2": 1.83, "RPBE": 1.28}, {"member": "monolayer 1T-SnS₂", "r²SCAN+rVV10": 3.16, "HSE06+rVV10": 2.54, "rev-vdW-DF2": 2.86, "RPBE": 2.22}, {"member": "monolayer 1T-TiS₂", "r²SCAN+rVV10": 3.58, "HSE06+rVV10": 2.84, "rev-vdW-DF2": 3.11, "RPBE": 2.55}, {"member": "monolayer 1T-ZrS₂", "note": "The finer k-mesh moved r²SCAN+rVV10's barrier from 2.32 to 2.60 eV, so it probably depends on the cell's size too. On that mesh the guest leaves a band partly filled, which at this coverage costs an energy that a lone atom wouldn't pay.", "r²SCAN+rVV10": 3.25, "HSE06+rVV10": 2.7, "rev-vdW-DF2": 2.86, "RPBE": 2.33}, {"member": "monolayer GaS", "note": "The finer k-mesh moved r²SCAN+rVV10's barrier from 0.48 to 0.40 eV, so it probably depends on the cell's size too.", "r²SCAN+rVV10": 1.57, "HSE06+rVV10": 1.09, "rev-vdW-DF2": 1.05, "RPBE": 0.44}, {"member": "monolayer GaSe", "r²SCAN+rVV10": 1.84, "HSE06+rVV10": 1.41, "rev-vdW-DF2": 1.35, "RPBE": 0.75}, {"member": "monolayer InSe", "note": "The finer k-mesh moved r²SCAN+rVV10's barrier from 0.35 to 0.11 eV, so it probably depends on the cell's size too. On that mesh the guest leaves a band partly filled, which at this coverage costs an energy that a lone atom wouldn't pay.", "r²SCAN+rVV10": 2.13, "HSE06+rVV10": 1.62, "rev-vdW-DF2": 1.82, "RPBE": 1.24}, {"member": "monolayer h-BN", "r²SCAN+rVV10": 0.58, "HSE06+rVV10": 0.26, "rev-vdW-DF2": 0.35, "RPBE": -0.12}], "agreement": {"margin": 0.1, "all methods": {"on_each_member's_sign": {"agree": 17, "disagree": 2, "too_close_to_tell": 1}, "on_each_pair's_order": {"agree": 166, "disagree": 1, "too_close_to_tell": 23}}, "rev-vdW-DF2 against r²SCAN+rVV10": {"on_each_member's_sign": {"agree": 20, "disagree": 0}, "on_each_pair's_order": {"agree": 173, "disagree": 1, "too_close_to_tell": 16}, "mean_difference": -0.36, "mean_absolute_difference_as_percent_of_the_mean_size": 16.9, "mean_absolute_difference_in_changes_between_members_as_percent_of_their_mean_size": 11.2}, "RPBE against r²SCAN+rVV10": {"on_each_member's_sign": {"agree": 17, "disagree": 2, "too_close_to_tell": 1}, "on_each_pair's_order": {"agree": 168, "disagree": 1, "too_close_to_tell": 21}, "mean_difference": -0.943, "mean_absolute_difference_as_percent_of_the_mean_size": 44.4, "mean_absolute_difference_in_changes_between_members_as_percent_of_their_mean_size": 14.2}, "HSE06+rVV10 against r²SCAN+rVV10": {"on_each_member's_sign": {"agree": 18, "disagree": 0}, "on_each_pair's_order": {"agree": 140, "disagree": 0, "too_close_to_tell": 13}, "mean_difference": -0.462, "mean_absolute_difference_as_percent_of_the_mean_size": 23.3, "mean_absolute_difference_in_changes_between_members_as_percent_of_their_mean_size": 10.8}}}]}